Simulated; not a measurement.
{"formula": "HfMoGa", "space_group": "Imma", "property": "plasma frequency and Fermi velocity", "method": {"name": "r²SCAN", "program": "The DFT code and BoltzTraP2 26.3.1", "known_error": "In our tests on 28 metals, its plasma frequencies missed the measured ones by 13% in the median and were mostly too high, most of all in the magnets Fe and FeSn, at 1.7 and 2.6 times the measured."}, "notes": ["BoltzTraP2 interpolated the bands from 795 irreducible k-points. The sums over the Fermi surface are at 300 K, without spin–orbit coupling. The plasma frequency is Drude's, unscreened. All electrons are taken to have one mean free path λ, which isn't calculated. Correlations that make electrons heavier are left out."], "structure": {"cell": {"a": 5.243, "b": 5.267, "c": 7.49}, "sites": [["Hf", "4e", 0, 0.25, 0.6187], ["Mo", "4c", 0.25, 0.25, 0.25], ["Ga", "4a", 0, 0, 0]], "relaxed_in": "r²SCAN", "starting_structure": "a calculated one from the Alexandria database"}, "values": {"plasma_frequency_eV": 4.29, "rms_fermi_velocity_1e5_m_per_s": 4.48, "resistivity_times_mean_free_path_1e-16_ohm_m2": 12.7, "lowest_plasma_frequency_eV": 4.2, "highest_plasma_frequency_eV": 4.42, "resistivity_times_mean_free_path_along_best_axis_1e-16_ohm_m2": 12.1, "resistivity_times_mean_free_path_along_worst_axis_1e-16_ohm_m2": 13.8}, "ground_state": {"method": "r²SCAN", "program": "dft", "energy_above_hull_meV_per_atom": 60, "magnetic_order": "none"}, "notes_on_the_results": {"notes": ["The plasma frequency is 4.42 eV along a, 4.25 along b and 4.20 along c, with a root mean square of 4.29. On their own k-mesh, these sums have 0.60 states per eV and atom at the Fermi level.", "The resistivity times λ is 12.1 × 10⁻¹⁶ Ω m² along b, 12.4 along a and 13.8 along c, with a harmonic mean of 12.7."]}, "run_times": {"this_property": ["r²SCAN single point with band energies, 2 runs (6 atoms, 432 k-points): 14 s (bands at 125 k-points) and 19 s (bands at 298 k-points) on 4 vCPUs (AMD EPYC).", "r²SCAN single point with band energies, 3 runs (6 atoms, 432 k-points): from 10 s (bands at 320 k-points) to 15 s (bands at 795 k-points) on 16 vCPUs (AMD EPYC), summing to 38 s.", "BoltzTraP2, band interpolation and Boltzmann transport, 3 runs (6 atoms, 4 bands): from 7 s (298 irreducible k-points) to 9 s (795 irreducible k-points) on 4 vCPUs (Intel Xeon), summing to 25 s.", "Together these used 14 vCPU-minutes."]}}